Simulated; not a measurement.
{"formula": "Tl5MnBr8", "space_group": "C2", "property": "relaxed structure and formation energy", "method": {"name": "r²SCAN+U+rVV10 (U = 1.7 eV on Mn)", "program": "our DFT code", "known_error": "On oxides and halides with a U in our tests, it missed measured formation enthalpies by 0.03 eV per atom and volumes by 2% on average. Its competing phases and elements may have used any of our builds. Put on one zero, their energies agreed within 0.13 meV per atom in nine of ten, but about one magnetic run in fifty ended in another state."}, "notes": ["A learned potential took the relaxation's first steps, and DFT finished it. No distortion of lower symmetry was looked for, except any that an order of spins or orbitals brings, so the crystal may be unstable against one.", "The values with spin–orbit coupling rest on a further run, with no atom moved and the spins started along c. All the others leave it out. In our tests on six compounds, our DFT code and VASP differed by 0.01 eV per atom on average in the coupling's effect on the formation energy.", "The hull is built from a list of measured and predicted phases of these elements, in the same method. Most of those were relaxed by a learned potential and then loosely by DFT, which in a few left the potential's cell as it was.", "The energies of the metals with a U, and of O₂, F₂ and Cl₂, each have a shift that is fitted to measured formation enthalpies.", "A label such as Tl1 counts that element's sites, in the structure's order.", "The formation energy is relative to hcp Tl, Mn's fitted energy and solid Br₂.", "Our list of phases has no other structure of this formula, so none was compared.", "Its gap is called direct or indirect in the zone of the magnetic cell, which is twice as large as the crystal's primitive cell and folds its bands.", "In our tests on five chlorides and bromides, the gap in r²SCAN with a U was up to 1.5 eV too narrow.", "r²SCAN+U+rVV10 can choose the wrong magnetic order, or give one to a crystal that really has none."], "caution": "Some of these results are doubtful; see the notes after them.", "structure": {"cell": {"a": 12.767, "b": 10.305, "c": 13.576, "beta": 91.14}, "sites": [["Tl", "2a", 0, 0, 0], ["Tl", "2b", 0, 0.4687, 0.5], ["Tl", "4c", 0.0693, 0.8001, 0.3132], ["Tl", "4c", 0.0795, 0.3276, 0.8199], ["Tl", "4c", 0.1692, 0.5372, 0.0403], ["Tl", "4c", 0.1791, 0.0642, 0.5574], ["Mn", "4c", 0.2312, 0.2236, 0.2695], ["Br", "4c", 0.0707, 0.1168, 0.3484], ["Br", "4c", 0.1079, 0.6398, 0.8229], ["Br", "4c", 0.1166, 0.002, 0.8371], ["Br", "4c", 0.1345, 0.2053, 0.0748], ["Br", "4c", 0.1408, 0.4538, 0.2847], ["Br", "4c", 0.1487, 0.7341, 0.5684], ["Br", "4c", 0.1527, 0.8429, 0.0911], ["Br", "4c", 0.1901, 0.3606, 0.6286]], "relaxed_in": "r²SCAN+U+rVV10 (U = 1.7 eV on Mn)", "before_relaxation": {"source": "a calculated one from the Alexandria database", "space_group": "I-4", "cell": {"a": 9.764, "c": 10.822}, "sites": [["Tl", "2a", 0, 0, 0], ["Tl", "8g", 0.1186, 0.2733, 0.6138], ["Mn", "2c", 0, 0.5, 0.25], ["Br", "8g", 0.0477, 0.2629, 0.2928], ["Br", "8g", 0.0814, 0.3072, 0.9108]]}}, "values": {"formation_energy_eV_per_atom": -0.932, "energy_above_hull_meV_per_atom": 49, "band_gap_eV": 1.12, "gap_is_direct": true, "least_direct_gap_eV": 1.12, "density_g_per_cm3": 6.38, "volume_Å3_per_atom": 31.89, "magnetic_order": "antiferromagnetic", "kind_of_order_is_decided_in_this_method": false, "net_moment_μB_per_formula_unit": 0.0, "formation_energy_with_spin_orbit_eV_per_atom": -0.874, "band_gap_with_spin_orbit_eV": 1.11, "dimensions_of_bonding": 3, "is_polar": true, "nearest_neighbours_Å": {"Mn–Br": 2.58, "Tl–Br": 2.69}, "neighbours": {"Tl1": "6 Br (2 at 2.69, 2 at 2.80 and 2 at 2.90 Å) [TlBr₆ octahedron, angles 82 to 109°]", "Tl2": "6 Br (2 at 3.16, 2 at 3.45 and 2 at 3.46 Å)", "Tl3": "8 Br at 3.22 to 3.73 Å", "Tl4": "5 Br at 3.00 to 3.40 Å [2 more Br at 3.61 to 3.67 Å]", "Tl5 and Tl6": "7 Br at 3.18 to 3.71 Å [more Br from 3.95 Å]", "Mn": "5 Br at 2.58 to 2.90 Å", "Br1 and Br2": "1 Mn at 2.58 Å and 3 Tl at 3.18 to 3.50 Å", "Br3": "4 Tl (1 at 2.69 and 3 at 3.19 to 3.73 Å)", "Br4": "4 Tl (1 at 2.90 and 3 at 3.35 to 3.48 Å) and 1 Mn at 2.90 Å", "Br5 and Br6": "1 Mn at 2.65 to 2.66 Å and 5 Tl at 3.31 to 3.70 Å", "Br7": "5 Tl (1 at 2.80 and 4 at 3.23 to 3.61 Å)", "Br8": "5 Tl (4 at 3.00 to 3.22 and 1 at 3.71 Å)"}, "shortest_distances_of_other_pairs_Å": {"Tl–Tl": 3.85}, "lowest_mixture_of_other_formulas": [{"formula": "Tl2Br3", "space_group": "C2/c", "share_of_atoms": 0.357, "formation_energy_eV_per_atom": -0.826, "structure_is_from": "the Materials Project"}, {"formula": "TlMnBr3", "space_group": "Pnma", "share_of_atoms": 0.357, "formation_energy_eV_per_atom": -1.159, "structure_is_by_analogy": true}, {"formula": "TlBr", "space_group": "Pm-3m", "share_of_atoms": 0.286, "formation_energy_eV_per_atom": -0.954, "structure_is_from": "the Materials Project"}], "energy_above_that_mixture_meV_per_atom": 49}, "notes_on_the_results": {"notes": ["The crystal's relaxation began in space group I-4 with 14 atoms in the primitive cell, and didn't keep that symmetry.", "Through its 5 to 8 Br, each Tl shares faces with 0 to 4 Tl, edges with 2 to 5 Tl and 0 to 2 Mn, and corners with 4 to 10 Tl and 0 to 4 Mn. Through its 5 Br, Mn shares edges with 6 Tl, and corners with 8 Tl.", "The magnetic order is undecided, since the lowest states are too close to rank with confidence.", "Occupations of the d shells' natural orbitals, out of 1 for each spin, with U = 1.7 eV on Mn: Mn, majority 1.00 × 4, 0.99 and minority 0.10, 0.07, 0.04, 0.03, 0.02."]}, "run_times": {"relaxation_and_ground_state": ["The learned potential PET-OMat, first guess at the structure, which DFT may not use (14 atoms): 11 s on 4 vCPUs (Intel Xeon).", "Our DFT code, r²SCAN+U+rVV10 single point, 7 runs (14 atoms, 3×3×3 k-mesh, spin-polarised): from 12 s to 45 s on 4 vCPUs, summing to 3.8 min.", "Our DFT code, r²SCAN+U+rVV10 single point, 25 runs (spin-polarised, light settings): from 11 s (14 atoms, 48 k-points) to 63 s (56 atoms, 15 k-points) on 16 vCPUs, summing to 11 min.", "Our DFT code, r²SCAN+U+rVV10 search for the lowest filling of the orbitals, 2 runs (14 atoms, 2×2×2 k-mesh, spin-polarised, light settings): 43 to 47 s each on 4 vCPUs (Intel Xeon).", "Our DFT code, r²SCAN+U+rVV10 relaxation, 19 runs (spin-polarised): from 29 s (14 atoms, 200 k-points, 2 steps) to 14 min (56 atoms, 24 k-points, 14 steps) on 16 vCPUs, summing to 62 min.", "Our DFT code, r²SCAN+U+rVV10 single point with band energies, 3 runs (56 atoms, spin-polarised): from 79 s (9 k-points, bands at 10 k-points) to 5.0 min (64 k-points, bands at 26 k-points) on 16 vCPUs (Intel Xeon), summing to 9.6 min.", "Our DFT code, r²SCAN+U+rVV10+SOC single point with band energies (56 atoms, 9 k-points, bands at 10 k-points): 5.7 min on 16 vCPUs (Intel Xeon).", "Together these used 24 vCPU-hours."]}}